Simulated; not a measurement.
{"formula": "Sc2AlVO6", "space_group": "R3", "property": "lattice thermal conductivity", "of": {"temperature_K": 300}, "method": {"name": "the phonons' Boltzmann equation with three-phonon, four-phonon and isotope scattering but none by spins, and wave-like tunnelling between branches, on forces from r²SCAN+U", "program": "The DFT code, phono3py 4.13 and FourPhonon 1.3, with our own scripts for the force constants", "known_error": "Our test against measurement left out runs that failed such a check."}, "notes": ["The crystal is taken as perfectly ordered, and any mixing of its elements on one kind of site, as in a solid solution, would usually lower the conductivity, and greatly if their masses differ widely.", "An element's sites are numbered in the order in which the structure lists them.", "Wavevectors q are in the reciprocal axes of the conventional cell.", "The remaining notes are on the crystal's structure and ground state.", "In our tests on oxides, the gap in r²SCAN with a U missed measured ones by 0.5 eV on average, and was about as often too wide as too narrow.", "r²SCAN+U can choose the wrong magnetic order, or give one to a crystal that really has none."], "caution": "Some of these results are doubtful; see the notes after them.", "structure": {"cell": {"a": 5.133, "c": 13.593}, "sites": [["Sc", "3a", 0, 0, 0], ["Sc", "3a", 0, 0, 0.499], ["Al", "3a", 0, 0, 0.2116], ["V", "3a", 0, 0, 0.7123], ["O", "9b", 0.048, 0.3415, 0.2792], ["O", "9b", 0.0566, 0.695, 0.7834]], "relaxed_in": "r²SCAN+U (U = 1 eV on V)", "starting_structure": "a calculated one from the Alexandria database"}, "values": {"conductivity_W_per_m_K": null}, "ground_state": {"method": "r²SCAN+U", "program": "dft", "energy_above_hull_meV_per_atom": 51, "magnetic_order": "antiferromagnetic"}, "notes_on_the_results": {"notes": ["The conductivity isn't settled, since the fitted force constants miss the cubic forces by 28.9%, where the limit is 25%. That is a failure of the fit, which in a magnet or a metal can come of the electrons changing their state as the atoms move.", "The solution itself came to 8.46 W/(m K), as a mean over directions. That and the figures below may be far off, and count as no values. The force constants were fitted to the forces in 70 randomly displaced supercells, with Born charges found by perturbation theory with PBEsol+U, on the crystal as relaxed in that, with a U of 2.4 eV on V.", "By direction, the solution came to 8.85 W/(m K) in the plane of a and b, and 7.69 along c.", "The forces are those of the antiferromagnetic state that was calculated, at 0 K. Its spins or orbitals then have less symmetry than the crystal, so the fit averages the force constants over their domains, and misses the harmonic forces by 2.3%. Heat that the spins carry is left out, and so is their scattering of phonons. That scattering would lower the lattice's part, above all where the spins are disordered. In our test at 300 K, MnF₂, MnO and MnTe, and NiO and Fe₂O₃ with a U, came out at 0.7 to 1.4 times their measured conductivities, but Cr₂O₃ at 3.4 times.", "The heat capacity is 2.96 MJ/(m³ K). In displacements as large as classical thermal motion's, the cubic forces are 14% of the harmonic ones. The strongest bonds set that figure, which says little of a loosely held atom. Over all the modes, most of which carry little heat, the phonons' widths are on average 1.9% of their frequencies. Four-phonon collisions make 3% of the scattering of those that carry the heat.", "Half of the heat is carried by phonons below 102 cm⁻¹, and nine tenths below 223, in a spectrum that reaches 738. Half is carried by free paths of over 26 nm, in modes that hold 0.99% of the heat capacity. Half is carried by phonons that are faster than 4.3 km/s, and half by those that live longer than 5.1 ps. These medians follow whichever modes still carry the heat, so more scattering can raise them.", "By frequency, in steps of 50 cm⁻¹ from zero, the shares of the heat are 9, 40, 27, 12, 4, 2 and 2%, with 4% above 350. By branch, counted from the lowest at each wavevector, the first 6 carry 19, 36, 29, 3, 2 and 2%, and the other 24 together 8%.", "These are the 8 modes with the largest shares of the heat on this mesh of 1,089 wavevectors, each with its number of equivalent wavevectors, its frequency, speed and lifetime, and their joint share: branch 3 at q = (1/11, 0, 0), ×6, 63 cm⁻¹, 9.1 km/s, 21 ps, 7.6%; branch 2 at q = (1/11, 0, 0), ×6, 31 cm⁻¹, 4.5 km/s, 44 ps, 3.9%; branch 3 at q = (0, 0, 1/3), ×2, 67 cm⁻¹, 8.0 km/s, 27 ps, 3.5%; branch 2 at q = (1/11, 0, 1/3), ×6, 50 cm⁻¹, 4.6 km/s, 35 ps, 3.4%; branch 2 at q = (0, 1/11, 1/3), ×6, 51 cm⁻¹, 4.6 km/s, 32 ps, 3.1%; branch 3 at q = (1/11, 1/11, 0), ×6, 107 cm⁻¹, 8.8 km/s, 7.0 ps, 1.9%; branch 3 at q = (1/11, 0, 1/3), ×6, 85 cm⁻¹, 7.8 km/s, 6.4 ps, 1.8%; branch 1 at q = (0, 1/11, 1/3), ×6, 45 cm⁻¹, 4.6 km/s, 17 ps, 1.6%. The modes nearest Γ also stand for the longer waves that the mesh misses, so their shares, and those of the lowest frequencies, depend on the mesh.", "It would be 3% higher without four-phonon scattering, the same with one isotope of each element, and the same by relaxation times, which treat every collision as resisting the flow. Tunnelling between modes gives 6% of it, or 0.54 W/(m K), which is left out of the shares of the heat above. Our own correction for the longest sound waves, which phono3py's mesh samples poorly, gives 12% of the conductivity. In grains of 100 nm, whose walls scatter every phonon, it is 6.07 W/(m K), or 72% as much. That includes 0.54 W/(m K) of tunnelling, which was calculated again with the walls' scattering added to the modes' widths. Of the heat in those grains, tunnelling aside, half is carried below 121 cm⁻¹ and nine tenths below 276, and the lowest three branches carry 78%. With tunnelling, the conductivity within such a grain is 6.39 W/(m K) along a, 6.39 along b and 5.43 along c. Tunnelling isn't calculated again for the mean values without four-phonon scattering and with one isotope of each element, but is held at 0.54 W/(m K).", "By the fitted force constants, the lowest optical mode at Γ is 229 cm⁻¹, moving the atoms mostly along c, with 69% of its kinetic energy on Sc (41% on Sc1 and 27% on Sc2) and 21% on V; and the lowest mode of the waves that double the cell, at q = (0, 0, 3/2), is 130 cm⁻¹, moving the atoms mostly perpendicular to c, with 46% of its kinetic energy on Sc (33% on Sc2 and 13% on Sc1), 41% on O (25% on O2 and 16% on O1) and 12% on Al. A mode can be low because its atoms are heavy, so these shares needn't show which atom is held most loosely.", "A separate calculation of its harmonic spectrum, by frozen waves, found no imaginary mode at its own wavevectors."]}, "run_times": {"this_property": ["Drawing of randomly displaced supercells: 2 s on 4 vCPUs (AMD EPYC).", "r²SCAN+U single point, 74 runs (spin-polarised): from 25 s (60 atoms, 2×2×2 k-mesh) to 6.3 min (100 atoms, 8 k-points) on 16 vCPUs (AMD EPYC), summing to 2.0 h.", "PBEsol+U single point, 4 runs (20 atoms, spin-polarised): from 10 s (24 k-points, light settings) to 33 s (60 k-points) on 4 vCPUs (AMD EPYC), summing to 78 s.", "PBEsol+U single point (20 atoms, 192 k-points, spin-polarised): 34 s on 16 vCPUs (AMD EPYC).", "PBEsol+U search for the lowest filling of the orbitals, 2 runs (20 atoms, 18 k-points, spin-polarised, light settings): 14 to 61 s each on 4 vCPUs (AMD EPYC).", "PBEsol+U relaxation (20 atoms, 60 k-points, spin-polarised, 6 steps): 18 s on 16 vCPUs (AMD EPYC).", "PBEsol+U single point with band energies, 2 runs (20 atoms, 192 k-points, spin-polarised): 36 s (bands at 22 k-points) and 44 s (bands at 133 k-points) on 16 vCPUs (AMD EPYC).", "PBEsol+U DFPT permittivity and Born charges with their ground state (20 atoms, 80 k-points, further k-points of its own for the field's response, spin-polarised): 1.7 min on 16 vCPUs (AMD EPYC).", "phono3py and FourPhonon, phonon Boltzmann transport with three-phonon scattering and randomly sampled four-phonon processes, after a fit of force constants to given forces (10 atoms, 1,089 three-phonon q-points): 5.7 min on 16 vCPUs (AMD EPYC).", "Together these used 34 vCPU-hours."]}}